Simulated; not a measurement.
{"property": "core-level binding energies and their shifts (XPS)", "surface": "α-cristobalite SiO₂(101) with 4.9 single silanols per nm²", "species": "CCTBA (dicobalt hexacarbonyl tert-butylacetylene), adsorbed whole. No atom of it is within bonding distance of the surface. It accepts 2 hydrogen bonds.", "structure_from": "r²SCAN+rVV10 in our DFT code relaxed it, after a search with a learned potential. It's the lowest structure found in which the adsorbate stays whole, and its reactions, which may lead lower, weren't searched for. In that functional it lies at -0.88 eV from the clean slab and the free adsorbate.", "series": ["Core levels after adsorption of CCTBA on hydroxylated crystalline oxides, changing the oxide", "Core levels after adsorption of CCTBA on hydroxylated SiO₂, changing its form and face", "Core levels after adsorption of CCTBA on the metals, nitrides and oxides that meet in selective deposition, changing the surface", "Core levels after adsorption of CCTBA on α-cristobalite SiO₂(101), changing how the surface is ended"], "slab": "The slab was cut from the bulk crystal, with two sheets of tetrahedra. Its lowest layers are held at the bulk's places, and their cut bonds are capped with H. Its top was annealed with the learned potential PET-MAD-S 1.6, and r²SCAN+rVV10 then chose among several forms. Here its cell has 70 O, 32 Si, 26 H, 12 C and 2 Co in all, on 1.63 nm², which makes 0.61 of the added species per nm².", "definition": "A binding energy is the energy that takes one electron out of that atom's core shell, with the other electrons relaxed and the nuclei held, as in the main line of an X-ray photoelectron spectrum (XPS). It counts from the clean face's vacuum level, with the substrate's own lines held where they are on the clean face, as spectra are aligned in practice. A measured spectrum counts from the sample's Fermi level, and so lies several eV lower, so it's the distances between the lines here, the substrate's included, that compare with one. A shift is this line less the other, so that a positive one is a higher binding energy. Its initial-state part is the change in the depth of the shell's Kohn–Sham level without a hole, and its final-state part is the rest, which is negative where the hole is better screened. Satellites, multiplets and vibrations are left out.", "method": "Plane-wave PAW DFT in VASP 6.6.1, in r²SCAN, HSE06 and PBEsol, all on that one structure, with a cutoff of 450 eV, real-space projectors, Gaussian smearing of 0.05 eV, the Γ point, and the Coulomb kernel cut off across the vacuum. The PAW files are O, Si_GW, H, C and Co. Each energy is the difference of two self-consistent total energies, with and without the hole (ΔSCF). The hole is spherical and has no spin, and the rest of the core is frozen. The runs have no spin. The electron leaves the slab. Our own classical correction turns the thin slab, with a hole in every cell, into a thick solid with one hole. It treats the hole as a charge in a layered dielectric (after Komsa and Pasquarello, Phys. Rev. Lett. 110, 095505, 2013), whose permittivity is the slab's own answer to a field in r²SCAN. With a hole the bands' fillings are held, with few or no empty bands, so VASP's warnings of too few bands and of their order are expected. The energy is minimised until a step gains under 3 meV, or for at most 16 steps (twice, if those still gain over 30), in PBEsol from the ground state's orbitals, and then in each other functional from the last one's. That aims at the state which grows out of the ground state, though where the hole pulls an empty level down, electrons can drift into it. Charges are Bader's, from critic2, and count the hole's own. They're only a rough guide to a shift, since a hole makes its atom's basin swell, and the border between two atoms of one element moves easily. So a species' gain of Bader electrons overstates what the hole draws from the slab, most of all where its atom is bonded to the surface. A bond here is a distance within about 0.4 Å of the sum of two covalent radii.", "scale": "The calculation gives only differences, so each functional is made to match one measured line of each element, which no shift depends on: Co 2p3/2 at 778.06 eV from the Fermi level in CoTe₂ (as given by Shelke et al., 2025), with HSE06 made to match r²SCAN on CoCp(CO)2 gas instead; O 1s at 539.9 eV in H2O gas (as given by Ozaki et al., 2016); C 1s at 290.84 eV in CH4 gas (as given by Wang and Chong, 2025); Si 2p3/2 at 107.1 eV in SiH4 gas (our estimate from the 107.3 eV that Ozaki et al., 2016 give for Si 2p, which we take for the doublet's centre). ", "known_errors": "Our lab check was on OH, water and small molecules on oxides, half of them on TiO₂. r²SCAN missed 14 measured shifts between two lines of one element in one sample by 0.30 eV on average, or 11% of their mean size (HSE06 by 0.31 eV and PBEsol by 0.29 eV), and by 1.1 at most, and had the right sign in 14 of the 14 of 0.2 eV or more. It missed 4 distances between lines of unlike elements by 0.34 eV on average, or 0.16% (HSE06 by 0.26 eV and PBEsol by 0.53 eV), and by 0.5 at most. That met our own marks. It had no case like this one, with such a species on this sort of substrate, so these values' errors may be larger. A transition metal's own line in a compound is less sure: r²SCAN missed 6 measured shifts of Ti, Cr, Fe and Co between gases by 0.45 eV on average, or 18% (HSE06 by 0.30 eV). The scale of Co is set in a metallic crystal, and carries over to other materials less well. On such scales r²SCAN's binding energies of gases were off from measurements by -0.1 to +0.1 eV for Sn, -1.2 to -0.3 eV for Ti, -1.1 to -0.3 eV for Cr, +0.3 to +0.4 eV for Fe and +0.2 to +0.9 eV for Co (at most 0.3%), and no other element was tested. A distance between such a line and another element's has that error too, and shifts between like compounds should be surer. On the molecules by which we chose the PAW files, r²SCAN's shifts differed on average from those of all-electron PySCF, whose whole core relaxes, by 0.04 eV for Co (5%; 2 molecules; 0.17 eV in the final-state part alone), 0.03 eV for O (2%; 8 molecules; 0.05 eV in the final-state part alone), 0.05 eV for C (1%; 10 molecules; 0.03 eV in the final-state part alone) and 0.18 eV for Si (7%; 6 molecules; 0.11 eV in the final-state part alone). In tests on a few insulators and semiconductors, a line moved by 0.03 eV on average and 0.16 at most with the holes twice as far apart, at the same coverage (21 holes, in PBEsol); by 0.03 eV on average and 0.10 at most with a thicker slab (9 holes, in PBEsol); by 0.01 eV on average and 0.08 at most with a finer k-mesh (15 holes, in PBEsol); by 0.03 eV on average and 0.13 at most with a cutoff of 600 eV and exact projectors (9 holes, in r²SCAN). Between our thin slabs of one compound, the distance of the substrate's own lines from each other varies by up to about 0.4 eV (0.7 in SrTiO₃). No shift of a surface species from a free molecule was checked against measurements, and such a one also has the error of the face's vacuum level. The lines are for this coverage, and include the field of the species in the other cells. In three PBEsol tests outside metals, a quarter of the coverage moved a line by 0.14 to 0.37 eV, or 14 to 27% of the species' change to the vacuum level. A line also depends on its structure: bonds 0.02 Å shorter moved one molecule's Hf 4f by 0.22 eV.", "substrate": {"about": "Its own lines are of a hole on one atom near the clean slab's middle, which is only 4 Å under its outermost atoms, moved by their initial-state shifts to the mean of that element's atoms there.", "binding_energy_eV": {"Si 2p3/2": {"r²SCAN": 108.64, "HSE06": 108.69, "PBEsol": 108.4}, "O 1s": {"r²SCAN": 537.97, "HSE06": 537.95, "PBEsol": 537.94}}, "electronic_permittivity_in_the_slab's_middle_in_r²SCAN": 2.2, "change_of_the_vacuum_level_from_the_clean_face's_in_r²SCAN_eV": -0.05}, "lines": [{"line": "Co 2p3/2", "atom": "Co1", "which_is": "Co in CCTBA (which has no bond to the surface), bonded to 5 C and Co", "atoms_like_it_with_itself": 2, "bond_lengths_ang": {"C": [1.74, 1.78, 1.79, 1.94, 1.97], "Co": [2.45]}, "height_over_the_clean_face's_outermost_heavy_atom_ang": 2.6, "binding_energy_eV": {"r²SCAN": 786.53, "HSE06": 786.32, "PBEsol": 786.48}, "shifts": [{"from": "free CCTBA's Co bonded to 5 C and Co", "eV": {"r²SCAN": -0.34, "HSE06": -0.34, "PBEsol": -0.38}, "initial-state_part_in_r²SCAN_eV": 0.21, "final-state_part_in_r²SCAN_eV": -0.55}], "in_r²SCAN": {"bader_charge_without_and_with_the_hole_e": [0.55, 0.39], "species'_gain_of_bader_electrons_with_the_hole": 0.04, "correction_for_the_hole's_images_already_included_eV": 2.33}}, {"line": "O 1s", "atom": "O2", "which_is": "O in CCTBA (which has no bond to the surface), bonded to C", "atoms_like_it_with_itself": 6, "bond_lengths_ang": {"C": [1.14]}, "height_over_the_clean_face's_outermost_heavy_atom_ang": 6.0, "binding_energy_eV": {"r²SCAN": 539.13, "HSE06": 539.12, "PBEsol": 539.12}, "shifts": [{"from": "the substrate's own line", "eV": {"r²SCAN": 1.16, "HSE06": 1.17, "PBEsol": 1.18}, "initial-state_part_in_r²SCAN_eV": 1.85, "final-state_part_in_r²SCAN_eV": -0.69}, {"from": "free CCTBA's O bonded to C", "eV": {"r²SCAN": -0.39, "HSE06": -0.39, "PBEsol": -0.42}, "initial-state_part_in_r²SCAN_eV": 0.17, "final-state_part_in_r²SCAN_eV": -0.56}], "in_r²SCAN": {"bader_charge_without_and_with_the_hole_e": [-1.14, -0.67], "species'_gain_of_bader_electrons_with_the_hole": 0.04, "range_of_the_like_atoms'_initial-state_shifts_from_this_one_eV": [-0.03, 0.2], "correction_for_the_hole's_images_already_included_eV": 2.4}}, {"line": "C 1s", "atom": "C3", "which_is": "C in CCTBA (which has no bond to the surface), bonded to H, C and 2 Co", "atoms_like_it_with_itself": 1, "bond_lengths_ang": {"H": [1.08], "C": [1.34], "Co": [1.94, 1.95]}, "height_over_the_clean_face's_outermost_heavy_atom_ang": 1.6, "binding_energy_eV": {"r²SCAN": 289.7, "HSE06": 289.64, "PBEsol": 289.85}, "shifts": [{"from": "free CCTBA's C bonded to H, C and 2 Co", "eV": {"r²SCAN": -0.49, "HSE06": -0.47, "PBEsol": -0.53}, "initial-state_part_in_r²SCAN_eV": 0.09, "final-state_part_in_r²SCAN_eV": -0.58}], "in_r²SCAN": {"bader_charge_without_and_with_the_hole_e": [-0.24, -1.24], "species'_gain_of_bader_electrons_with_the_hole": 0.04, "correction_for_the_hole's_images_already_included_eV": 2.32}}, {"line": "C 1s", "atom": "C4", "which_is": "C in CCTBA (which has no bond to the surface), bonded to O and Co", "atoms_like_it_with_itself": 6, "bond_lengths_ang": {"O": [1.14], "Co": [1.79]}, "height_over_the_clean_face's_outermost_heavy_atom_ang": 1.9, "doubt": "Its energy was slow to settle, probably as electrons drifted into a level that the hole pulls down. So every functional's value may include some or all of that transfer, and a measured line may be split, or lie higher. ", "binding_energy_eV": {"r²SCAN": 292.86, "HSE06": 293.23, "PBEsol": 292.84}, "shifts": [{"from": "free CCTBA's C bonded to O and Co", "eV": {"r²SCAN": -0.29, "HSE06": -0.28, "PBEsol": -0.33}, "initial-state_part_in_r²SCAN_eV": 0.22, "final-state_part_in_r²SCAN_eV": -0.51}], "in_r²SCAN": {"bader_charge_without_and_with_the_hole_e": [1.02, 0.47], "species'_gain_of_bader_electrons_with_the_hole": 0.04, "range_of_the_like_atoms'_initial-state_shifts_from_this_one_eV": [-0.01, 0.33], "correction_for_the_hole's_images_already_included_eV": 2.32}}, {"line": "C 1s", "atom": "C5", "which_is": "C in CCTBA (which has no bond to the surface), bonded to 2 C and 2 Co", "atoms_like_it_with_itself": 1, "bond_lengths_ang": {"C": [1.34, 1.5], "Co": [1.97, 1.98]}, "height_over_the_clean_face's_outermost_heavy_atom_ang": 2.7, "binding_energy_eV": {"r²SCAN": 289.94, "HSE06": 289.91, "PBEsol": 290.14}, "shifts": [{"from": "free CCTBA's C bonded to 2 C and 2 Co", "eV": {"r²SCAN": -0.39, "HSE06": -0.37, "PBEsol": -0.42}, "initial-state_part_in_r²SCAN_eV": 0.14, "final-state_part_in_r²SCAN_eV": -0.53}], "in_r²SCAN": {"bader_charge_without_and_with_the_hole_e": [-0.34, -1.19], "species'_gain_of_bader_electrons_with_the_hole": 0.04, "correction_for_the_hole's_images_already_included_eV": 2.33}}, {"line": "C 1s", "atom": "C6", "which_is": "C in CCTBA (which has no bond to the surface), bonded to 3 H and C", "atoms_like_it_with_itself": 3, "bond_lengths_ang": {"H": [1.09, 1.09, 1.09], "C": [1.54]}, "height_over_the_clean_face's_outermost_heavy_atom_ang": 2.2, "binding_energy_eV": {"r²SCAN": 289.84, "HSE06": 289.81, "PBEsol": 289.83}, "shifts": [{"from": "free CCTBA's C bonded to 3 H and C", "eV": {"r²SCAN": -0.64, "HSE06": -0.62, "PBEsol": -0.67}, "initial-state_part_in_r²SCAN_eV": -0.04, "final-state_part_in_r²SCAN_eV": -0.6}], "in_r²SCAN": {"bader_charge_without_and_with_the_hole_e": [-0.02, -1.1], "species'_gain_of_bader_electrons_with_the_hole": 0.03, "range_of_the_like_atoms'_initial-state_shifts_from_this_one_eV": [0.0, 0.08], "correction_for_the_hole's_images_already_included_eV": 2.31}}, {"line": "C 1s", "atom": "C7", "which_is": "C in CCTBA (which has no bond to the surface), bonded to 4 C", "atoms_like_it_with_itself": 1, "bond_lengths_ang": {"C": [1.5, 1.53, 1.54, 1.54]}, "height_over_the_clean_face's_outermost_heavy_atom_ang": 3.2, "binding_energy_eV": {"r²SCAN": 290.73, "HSE06": 290.72, "PBEsol": 290.82}, "shifts": [{"from": "free CCTBA's C bonded to 4 C", "eV": {"r²SCAN": -0.46, "HSE06": -0.45, "PBEsol": -0.49}, "initial-state_part_in_r²SCAN_eV": 0.03, "final-state_part_in_r²SCAN_eV": -0.49}], "in_r²SCAN": {"bader_charge_without_and_with_the_hole_e": [0.14, -0.99], "species'_gain_of_bader_electrons_with_the_hole": 0.04, "correction_for_the_hole's_images_already_included_eV": 2.36}}], "agreement_of_the_functionals": {"shifts_whose_sign_they_agree_on": 8, "shifts_whose_sign_they_disagree_on": 0, "their_mean_span": "0.04 eV, or 8% of the shifts' mean size"}, "clean_face's_top_atoms'_binding_energies_in_r²SCAN_eV": ["O bonded to H and Si, 0.3 Å deep: 538.52", "O bonded to 2 Si, 1.3 Å deep: 538.13", "O bonded to 2 Si, 1.9 Å deep: 538.04", "O bonded to 2 Si, 2.9 Å deep: 537.98"], "structure": {"about": "In Å, with z along the outward normal. The atoms with lines are numbered, and the rest of the species and the slab's nearest atoms follow.", "cell_ang": [[12.857, 0.0, 0.0], [-2.052, 12.692, 0.0], [0.0, 0.0, 25.0]], "atoms": ["Co1 0.00 0.00 0.00", "O2 2.32 0.70 3.42", "C3 1.63 -0.35 -0.99", "C4 -0.65 1.51 -0.71", "C5 1.64 -1.10 0.12", "C6 1.37 -3.48 -0.38", "C7 1.99 -2.47 0.60", "C 3.52 -2.62 0.56", "C 1.48 -2.74 2.02", "Co 2.29 0.73 0.49", "C 2.30 0.72 2.28", "C 2.06 2.43 0.01", "O 1.92 3.52 -0.32", "C 3.98 0.59 0.11", "O 5.09 0.53 -0.19", "C -1.15 -1.06 -0.76", "O -1.97 -1.70 -1.25", "C -0.59 -0.04 1.68", "O -0.94 -0.06 2.77", "O -1.11 2.46 -1.15", "H 3.79 -3.64 0.81", "H 3.99 -1.95 1.29", "H 3.91 -2.39 -0.43", "H 1.73 -3.31 -1.39", "H 1.64 -4.50 -0.08", "H 0.28 -3.41 -0.38", "H 1.88 -2.01 2.72", "H 0.39 -2.69 2.05", "H 1.78 -3.73 2.34", "H 1.89 -0.38 -2.03", "H -4.01 -1.40 -2.10", "H 5.02 1.69 -2.15", "H 1.22 4.79 -2.13", "O 1.83 -0.04 -4.48", "H 2.23 2.05 -2.64", "O 1.31 2.05 -2.94", "O -0.95 -4.19 -2.61", "O 4.88 -1.24 -2.81", "O 0.64 -2.38 -3.87", "H -0.62 -5.09 -2.53", "H 5.77 -1.22 -2.45", "H -1.62 5.11 -2.49", "Si 1.03 1.36 -4.38", "O 4.43 2.35 -2.53", "Si 1.70 -1.61 -4.84", "O -4.66 -0.82 -2.50", "O -1.94 -2.51 -4.32", "O 0.68 5.49 -2.51", "H -3.28 -4.35 -2.52", "O 3.16 -2.23 -4.58", "O -1.87 3.18 -4.47", "Si -0.62 -3.39 -3.99", "O -2.50 5.24 -2.89"]}, "run_times": ["the ground state of a slab in VASP, in PBEsol and then r²SCAN and then HSE06, with its answer to a field (142 atoms): 5,890 s on 16 vCPUs (AMD EPYC).", "a core hole of a slab in VASP, in PBEsol and then r²SCAN and then HSE06, 7 runs (142 atoms): 983 to 1,941 s each on 16 vCPUs (AMD EPYC, Intel Xeon)."]}